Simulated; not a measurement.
{"formula": "ZnSe3O9", "space_group": "Cc", "property": "relaxed structure and formation energy", "method": {"name": "r²SCAN", "program": "dft", "known_error": "On oxides and halides in our tests, it missed measured formation enthalpies by 0.07 eV per atom and volumes by 1% on average. Its competing phases and elements may have used any of our builds. Put on one zero, their energies agreed within 0.13 meV per atom in nine of ten, but about one magnetic run in fifty ended in another state."}, "notes": ["A learned potential took the relaxation's first steps, and DFT finished it. No distortion of lower symmetry was looked for, except any that an order of spins or orbitals brings, so the crystal may be unstable against one.", "The hull is built from a list of measured and predicted phases of these elements, in the same method. Most of those were relaxed by a learned potential and then loosely by DFT, which in a few left the potential's cell as it was.", "A label such as Se1 counts that element's sites, in the structure's order.", "The formation energy is relative to hcp Zn, trigonal Se and O₂ molecules.", "Our list of phases has no other structure of this formula, so none was compared.", "The gap in r²SCAN is typically 20 to 30% too narrow, by our tests."], "caution": "Some of these results are doubtful; see the notes after them.", "structure": {"cell": {"a": 11.8, "b": 7.427, "c": 11.169, "beta": 125.86}, "sites": [["Zn", "4a", 0, 0.131, 0], ["Se", "4a", 0.1112, 0.1431, 0.8035], ["Se", "4a", 0.2026, 0.5134, 0.192], ["Se", "4a", 0.3049, 0.1736, 0.5891], ["O", "4a", -0.0058, 0.2165, 0.8272], ["O", "4a", 0.0272, -0.0055, 0.6709], ["O", "4a", 0.0686, 0.3637, 0.656], ["O", "4a", 0.1666, 0.3058, 0.1427], ["O", "4a", 0.1628, 0.0482, 0.5028], ["O", "4a", 0.2377, 0.4025, 0.569], ["O", "4a", 0.3356, 0.5486, 0.3611], ["O", "4a", 0.414, 0.1352, 0.7611], ["O", "4a", 0.3571, 0.1894, 0.4832]], "relaxed_in": "r²SCAN", "before_relaxation": {"source": "a calculated one from the Alexandria database", "space_group": "Cc", "cell": {"a": 13.088, "b": 8.014, "c": 10.474, "beta": 124.03}, "sites": [["Zn", "4a", 0, 0.1625, 0], ["Se", "4a", 0.1393, 0.1143, 0.8178], ["Se", "4a", 0.215, 0.4941, 0.1978], ["Se", "4a", 0.3196, 0.1915, 0.6144], ["O", "4a", 0.0125, 0.1382, 0.8193], ["O", "4a", 0.0914, 0.0175, 0.6545], ["O", "4a", 0.1098, 0.379, 0.6836], ["O", "4a", 0.1613, 0.32, 0.0959], ["O", "4a", 0.1908, 0.1191, 0.4543], ["O", "4a", 0.2775, 0.4126, 0.5956], ["O", "4a", 0.3329, 0.4683, 0.3781], ["O", "4a", 0.353, 0.1224, 0.7793], ["O", "4a", 0.4393, 0.1889, 0.5988]]}}, "values": {"formation_energy_eV_per_atom": -0.735, "energy_above_hull_meV_per_atom": 70, "cohesive_energy_eV_per_atom": 3.4, "band_gap_eV": 3.64, "gap_is_direct": false, "least_direct_gap_eV": 3.79, "density_g_per_cm3": 3.74, "volume_Å3_per_atom": 15.26, "magnetic_order": "none", "dimensions_of_bonding": 3, "is_polar": true, "nearest_neighbours_Å": {"Se–O": 1.59, "Zn–O": 1.97}, "neighbours": {"Zn": "6 O at 1.97 to 2.32 Å [ZnO₆ octahedron, uneven bonds, angles 76 to 98°]", "Se1": "3 O (2 at 1.64 and 1 at 2.16 Å, the nearest two 104° apart)", "Se2 and Se3": "4 O at 1.59 to 1.83 Å", "O1, O2, O4, O7 and O9": "1 Se at 1.61 to 1.64 Å and 1 Zn at 1.97 to 2.10 Å (Se–O–Zn 120 to 150°)", "O3": "2 Se at 1.66 and 2.16 Å (118° apart)", "O5": "1 Se at 1.65 Å and 1 Zn at 2.32 Å (Se–O–Zn 152°)", "O6": "2 Se at 1.76 and 1.83 Å (121° apart)", "O8": "1 Se at 1.59 Å"}, "lowest_mixture_of_other_formulas": [{"formula": "SeO2", "space_group": "P4_2/mbc", "share_of_atoms": 0.462, "formation_energy_eV_per_atom": -0.705, "structure_is_from": "the Materials Project"}, {"formula": "ZnSeO4", "space_group": "Pnma", "share_of_atoms": 0.462, "formation_energy_eV_per_atom": -1.035, "structure_is_from": "the Materials Project"}, {"formula": "O2", "space_group": "C2/m", "share_of_atoms": 0.077, "formation_energy_eV_per_atom": -0.028, "structure_is_from": "the Materials Project"}], "energy_above_that_mixture_meV_per_atom": 70}, "notes_on_the_results": {"notes": ["The crystal's relaxation moved far from the starting structure.", "Through its 6 O, Zn shares corners with 6 Se. Through its 3 O, Se1 shares corners with 2 Zn and 1 Se (Se–O–Se 118°). Through its 4 O, Se2 shares corners with 2 Zn and 2 Se (Se–O–Se 118 to 121°). Through its 4 O, Se3 shares corners with 2 Zn and 1 Se (Se–O–Se 121°).", "No moments survive from a start with parallel spins.", "The band gap is indirect, from a point near k = (0.88, 0, −0.25) to Γ. The least direct gap lies at Γ. Here k is in the reciprocal axes of the conventional cell."]}, "run_times": {"relaxation_and_ground_state": ["The learned potential PET-MAD, first guess at the structure, which DFT may not use (26 atoms): 15 s on 4 vCPUs (Intel Xeon).", "r²SCAN single point, 2 runs (26 atoms): 15 s (3×3×3 k-mesh, spin-polarised) and 15 s (96 k-points) on 16 vCPUs (AMD EPYC).", "r²SCAN relaxation, 2 runs (26 atoms): 10 s (30 k-points, 2 steps) and 50 s (3×3×3 k-mesh, 19 steps) on 16 vCPUs (AMD EPYC).", "r²SCAN single point with band energies, 3 runs (26 atoms, 30 k-points): from 13 s (bands at 15 k-points) to 26 s (bands at 72 k-points) on 16 vCPUs (AMD EPYC), summing to 57 s.", "Together these used 40 vCPU-minutes."]}}